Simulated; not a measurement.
{"formula": "RbKOs2O8", "space_group": "I-4m2", "property": "magnetic ground state among collinear orders", "method": {"name": "r²SCAN", "program": "dft", "known_error": "On insulators without a U in our tests, it told rightly whether a magnet has a net moment or is an antiferromagnet in 124 of 135, missed measured ordered moments by 0.4 μB on average, and gave an order to 9 of 22 that really have none. Its competing phases and elements may have used any of our builds. Put on one zero, their energies agreed within 0.13 meV per atom in nine of ten, but about one magnetic run in fifty ended in another state."}, "notes": ["The moments are spins alone, and a site's is that within a sphere whose radius is about 0.4 of its atom's shortest bond. That holds only a third to three quarters of a 4d or 5d ion's spin.", "A label such as Os1 counts that element's sites, in the structure's order.", "The values with spin–orbit coupling rest on a further run, with no atom moved and the spins started along c. All the others leave it out.", "The magnetic orders were compared without spin–orbit coupling, which is strong on Os, and can change which is lowest."], "caution": "Some of these results are doubtful; see the notes after them.", "structure": {"cell": {"a": 8.16, "c": 7.317}, "sites": [["Rb", "2a", 0, 0, 0], ["K", "2c", 0, 0.5, 0.25], ["Os", "2b", 0, 0, 0.5], ["Os", "2d", 0, 0.5, 0.75], ["O", "8i", 0.18, 0, 0.628], ["O", "8i", 0.3317, 0, 0.1041]], "relaxed_in": "r²SCAN", "starting_structure": "a calculated one from the Alexandria database"}, "values": {"magnetic_order": "ferromagnetic", "kind_of_order_is_decided_in_this_method": true, "net_moment_μB_per_formula_unit": 2.0, "magnetisation_T": 0.096, "site_moments_μB": {"Os1": 0.31, "Os2": 0.31, "O1": 0.1, "O2": 0.09}, "with_spin_orbit": {"sizes_of_spin_moments_μB": {"Os": 0.3}, "net_spin_moment_μB_per_formula_unit": 1.96}, "without_it_on_the_same_k_points": {"sizes_of_spin_moments_μB": {"Os": 0.31}, "net_spin_moment_μB_per_formula_unit": 2.0}, "list_of_orders": [{"order": "parallel spins", "energy_meV_per_magnetic_atom": 0}, {"order": "spins opposed in 1/4 of the Os1–Os2 pairs at 4.47 Å, half of the Os1–Os1 pairs at 6.83 Å and all at 7.32 Å", "energy_meV_per_magnetic_atom": 1.2}, {"order": "spins opposed in half of the Os1–Os2 pairs at 4.47 Å, all of the Os1–Os1 pairs at 6.83 Å and none at 7.32 Å", "energy_meV_per_magnetic_atom": 2.5}, {"order": "spins opposed in all of the Os1–Os2 pairs at 4.47 Å, none of the Os1–Os1 pairs at 6.83 Å and none at 7.32 Å", "energy_meV_per_magnetic_atom": 8.1}]}, "ground_state": {"method": "r²SCAN", "program": "dft", "energy_above_hull_meV_per_atom": 43}, "notes_on_the_results": {"notes": ["By their coarse meshes of k-points, the list's energies can be several meV off.", "This is the lowest state found from nine collinear starts. The list's distances and energies, per Os, are from rougher runs with fewer k-points, on the structure relaxed from parallel spins. With the full k-points, and relaxed only where that promised a gain, the best other state lies 1.2 meV per Os higher. The list leaves out further states, from +3.1 up.", "Without a U, the gap in r²SCAN of a compound with moments on an open d shell can be several times too narrow."]}}